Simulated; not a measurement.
{"series": "Pb on Ga in GaAs", "what_changes": "the dopant's concentration, and with it the shape of its ordered array", "about": "These values are gathered from the members' own records, and the series may have further members that aren't given here. A pair of members is compared in the methods that have both. The methods disagree on it if two put it in opposite orders, each by more than any stated margin, and it's otherwise too close to tell if one is within that margin. Signs are counted likewise. A percentage is null where the mean size is within the margin. Agreement between methods doesn't show that they're right.", "quantities": [{"quantity": "free electrons for each dopant, with holes negative", "methods_and_checks": ["Plane-wave PAW calculations in VASP 6.6.1 (our patched build) of ordered supercells with the undoped lattice, on r²SCAN's structures (with rVV10 in a layered host), with no spin–orbit coupling. Our own script unfolds their bands onto the host's."], "members": [{"member": "1.56% of the Ga sites (3.4×10²⁰ cm⁻³)", "note": "In TASK and LAK it has a moment. In r²SCAN and LAK its carriers are neither clearly free nor clearly bound. In r²SCAN, TASK and LAK a band edge isn't well defined.", "TASK": 0.0}, {"member": "3.12% of the Ga sites (6.9×10²⁰ cm⁻³)", "note": "In TASK and LAK it has a moment. In r²SCAN and LAK its carriers are neither clearly free nor clearly bound. In r²SCAN, TASK and LAK a band edge isn't well defined.", "TASK": 0.0}, {"member": "6.25% of the Ga sites (1.4×10²¹ cm⁻³)", "note": "In HSE06, r²SCAN, TASK and LAK it has a moment. In HSE06, r²SCAN, TASK and LAK its carriers are neither clearly free nor clearly bound. In HSE06, r²SCAN, TASK and LAK a band edge isn't well defined."}]}, {"quantity": "the gap between the cell's own filled and empty bands, at the undoped lattice, in eV", "methods_and_checks": ["Plane-wave PAW calculations in VASP 6.6.1 (our patched build) of ordered supercells with the undoped lattice, on r²SCAN's structures (with rVV10 in a layered host), with no spin–orbit coupling. Our own script unfolds their bands onto the host's. It's over the k-points that were run, and counts the dopant's own bands. It's negative where they overlap, and isn't given where the carriers are clearly free or a band is partly filled. "], "members": [{"member": "1.56% of the Ga sites (3.4×10²⁰ cm⁻³)", "note": "In TASK and LAK it has a moment. In r²SCAN and LAK its carriers are neither clearly free nor clearly bound. In r²SCAN, TASK and LAK a band edge isn't well defined.", "TASK": -0.157, "LAK": -0.076}, {"member": "3.12% of the Ga sites (6.9×10²⁰ cm⁻³)", "note": "In TASK and LAK it has a moment. In r²SCAN and LAK its carriers are neither clearly free nor clearly bound. In r²SCAN, TASK and LAK a band edge isn't well defined.", "TASK": -0.282, "LAK": -0.183}, {"member": "6.25% of the Ga sites (1.4×10²¹ cm⁻³)", "note": "In HSE06, r²SCAN, TASK and LAK it has a moment. In HSE06, r²SCAN, TASK and LAK its carriers are neither clearly free nor clearly bound. In HSE06, r²SCAN, TASK and LAK a band edge isn't well defined.", "HSE06": -0.222, "LAK": -0.255}], "agreement": {"margin": 0.01, "all methods": {"on_each_member's_sign": {"agree": 3, "disagree": 0}, "on_each_pair's_order": {"agree": 1, "disagree": 0}}, "TASK against LAK": {"on_each_member's_sign": {"agree": 2, "disagree": 0}, "on_each_pair's_order": {"agree": 1, "disagree": 0}, "mean_difference": -0.09, "mean_absolute_difference_as_percent_of_the_mean_size": 69.5, "mean_absolute_difference_in_changes_between_members_as_percent_of_their_mean_size": 16.8}}}, {"quantity": "the lattice's mean linear strain over the dopants' density, in Å³", "methods_and_checks": [{"for": ["3.12% of the Ga sites (6.9×10²⁰ cm⁻³)"], "about": "r²SCAN in VASP 6.6.1 (our patched build): the stress of an ordered supercell, relaxed at the undoped lattice, over the host's stiffness. Against measured lattices, for 17 dopants in Si, Ge, diamond, GaAs, GaSb and two oxides, the median error in the strain over the dopants' density was 0.25 Å³, or 9%, with every sign right, which passed our check. In those oxides, Nb's in SrTiO₃ was 1% too large, and Sn's in In₂O₃ 37% too small. It has no layered host. "}, {"for": ["6.25% of the Ga sites (1.4×10²¹ cm⁻³)"], "about": "r²SCAN in VASP 6.6.1 (our patched build): the stress of an ordered supercell, relaxed at the undoped lattice, over the host's stiffness. Against measured lattices, for 17 dopants in Si, Ge, diamond, GaAs, GaSb and two oxides, the median error in the strain over the dopants' density was 0.25 Å³, or 9%, with every sign right, which passed our check. In those oxides, Nb's in SrTiO₃ was 1% too large, and Sn's in In₂O₃ 37% too small. It has no layered host."}], "members": [{"member": "3.12% of the Ga sites (6.9×10²⁰ cm⁻³)", "note": "In TASK and LAK it has a moment. In r²SCAN and LAK its carriers are neither clearly free nor clearly bound. In r²SCAN, TASK and LAK a band edge isn't well defined.", "r²SCAN": 7.35}, {"member": "6.25% of the Ga sites (1.4×10²¹ cm⁻³)", "note": "In HSE06, r²SCAN, TASK and LAK it has a moment. In HSE06, r²SCAN, TASK and LAK its carriers are neither clearly free nor clearly bound. In HSE06, r²SCAN, TASK and LAK a band edge isn't well defined.", "r²SCAN": 7.14}]}]}